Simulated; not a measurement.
{"formula": "ZnSe", "space_group": "F-43m", "property": "the optical frequencies, with the atoms that move in each", "method": {"name": "lattice dynamics at Γ, starting from the crystal as relaxed in vdW-DF-cx", "program": "VASP 6.6.1", "run_in": "vdW-DF-cx", "as_run": ["VASP calculated the vibrations at Γ from displacements in vdW-DF-cx, for the relaxed crystal."], "in_general": "The harmonic frequencies at the zone centre of the primitive cell are calculated in the ground state's own method and magnetic order, for a metal or an insulator. They leave out the longitudinal shift, anharmonicity and the rest of the zone, so they can't show that a crystal is stable. Against 15 or more crystals' measurements, r²SCAN's and HSE06's highest frequency was typically 2 or 3% off, more if soft. Our DFT code gives the force constants, or VASP the forces on displaced atoms, from which our own scripts take them. The scripts impose the crystal's symmetry and the acoustic sum rule, and find the modes."}, "notes": ["VASP calculated the vibrations at Γ from displacements in vdW-DF-cx, for the relaxed crystal."], "values": {"lowest_optical_vibration_at_Γ_in_cm⁻¹": 206, "highest_vibration_at_Γ_without_the_longitudinal_shift_in_cm⁻¹": 206}, "structure": {"cell": {"a": 5.662}, "sites": [["Zn", "4a", 0, 0, 0], ["Se", "4c", 0.25, 0.25, 0.25]], "relaxed_in": "vdW-DF-cx", "starting_structure": "a measured one from the Crystallography Open Database"}, "notes_on_the_results": {"notes": ["Optical vibrations at Γ in cm⁻¹: 206 (×3). Its kinetic energy is 55% Zn and 45% Se. In a polar crystal these are the transverse frequencies.", "Each element's frequency in cm⁻¹, if one of its atoms moved in every primitive cell, all in step, with the other atoms held, as a root mean square over sites and directions: Zn 152 and Se 139. The root mean square of all the frequencies at Γ, with the three acoustic ones as zero, is 146 cm⁻¹."]}, "run_times": {"this_calculation": ["VASP, vdW-DF-cx forces in one displaced cell for Γ phonons, 2 runs (2 atoms, 8×8×8 k-mesh): 24 to 29 s each on 16 vCPUs."]}}